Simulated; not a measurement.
{"formula": "NaAu(SO4)2", "space_group": "P2_1/c", "property": "elastic stiffness", "method": {"name": "r²SCAN, from the stresses under strains of about 1% with the atoms relaxed, at 0 K", "program": "dft", "known_error": "In our tests of r²SCAN on semiconductors and insulators without moments, the bulk modulus was typically 6% from the measured one (167 crystals), and the shear modulus 4%, mostly too high (57)."}, "notes": ["The constants are the independent ones, in Voigt's notation, with x along a and y in the plane of a and b.", "The first three moduli are a polycrystal's, as Hill's means of Reuss's and Voigt's bounds, and they give the sound speeds and the Debye temperature. The hydrostatic bulk modulus is a single crystal's, in the limit of zero pressure. The minimum conductivity is Cahill's estimate of what vibrations alone would carry in the same solid fully disordered, at high temperature, and isn't the crystal's.", "An elastically stable crystal can still have unstable vibrations.", "The values leave out spin–orbit coupling.", "The remaining notes are on the crystal's structure and ground state.", "In our tests on compounds of Rh, Ir, Pd, Pt or Au with oxygen or a halogen, the gap in r²SCAN was typically 30 to 50% narrower than HSE06's, which may itself be too wide."], "caution": "Some of these results are doubtful; see the notes after them.", "structure": {"cell": {"a": 4.715, "b": 8.373, "c": 9.165, "beta": 114.73}, "sites": [["Na", "2a", 0, 0, 0], ["Au", "2c", 0, 0, 0.5], ["S", "4e", 0.3968, 0.2093, 0.3868], ["O", "4e", 0.2337, 0.1097, 0.2497], ["O", "4e", 0.2467, 0.7047, 0.0602], ["O", "4e", 0.3185, 0.1233, 0.8709], ["O", "4e", 0.365, 0.1404, 0.5352]], "relaxed_in": "r²SCAN", "starting_structure": "a measured one from the Crystallography Open Database"}, "values": {"bulk_modulus_GPa": 26.8, "shear_modulus_GPa": 14.1, "young_modulus_GPa": 36.0, "poisson_ratio": 0.28, "elastically_stable": true, "elastic_constants_GPa": {"C11": 82.4, "C12": 21.4, "C13": 10.8, "C22": 26.4, "C23": 21.7, "C33": 46.7, "C44": 17.7, "C55": 11.7, "C66": 20.6, "C15": 4.6, "C25": 3.6, "C35": 0.0, "C46": 1.4}, "density_g_per_cm3": 4.16, "hydrostatic_bulk_modulus_GPa": 24.3, "bulk_modulus_bounds_GPa": [24.3, 29.3], "shear_modulus_bounds_GPa": [11.5, 16.8], "universal_anisotropy_index": 2.5, "bulk_over_shear_modulus": 1.9, "young_moduli_along_x_y_z_GPa": [63.4, 12.3, 27.5], "linear_compressibilities_along_x_y_z_per_TPa": [3.82, 31.4, 5.92], "longitudinal_sound_speed_km_per_s": 3.31, "transverse_sound_speed_km_per_s": 1.84, "mean_sound_speed_km_per_s": 2.05, "debye_temperature_K": 255, "minimum_lattice_thermal_conductivity_W_per_m_K": 0.68}, "ground_state": {"method": "r²SCAN", "program": "dft", "energy_above_hull_meV_per_atom": 0, "magnetic_order": "none"}, "notes_on_the_results": {"notes": ["The crystal is so anisotropic that its polycrystal's shear modulus, and what follows from that, is only a rough guide."]}, "run_times": {"this_property": ["r²SCAN relaxation in a fixed cell for the elastic constants, 9 runs (24 atoms, 60 k-points): from 10 s (2 steps) to 33 s (7 steps) on 16 vCPUs (AMD EPYC), summing to 3.4 min."]}}